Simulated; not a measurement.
{"formula": "Ba4PtTi2O10", "space_group": "Cmce", "property": "electric field gradients and quadrupole couplings", "method": {"name": "r²SCAN", "program": "dft", "known_error": "In our tests on 74 crystals, 83 quadrupole couplings of various elements lay typically 10% from the measured ones, and within 25% four times in five, though small ones can be far off."}, "notes": ["The gradients are for atoms at rest. Vzz is the tensor's principal value of largest size. A coupling is the size of eQVzz/h, for the isotope's tabulated quadrupole moment Q (Stone, IAEA, INDC(NDS)-0833, 2021). A site's number counts its element's sites in the structure's order.", "Spin–orbit coupling is left out, which can move the gradients at and beside Pt. In our tests it moved some heavy elements' by next to nothing, and Bi's in Bi₂Se₃ by over half.", "The remaining notes are on the crystal's structure and ground state.", "In our tests on compounds of Rh, Ir, Pd, Pt or Au with oxygen or a halogen, the gap in r²SCAN was typically 30 to 50% narrower than HSE06's, which may itself be too wide.", "With spin–orbit coupling a gap in r²SCAN is usually too narrow, so it needn't be nearer the real one than the gap without."], "caution": "Some of these results are doubtful; see the notes after them.", "structure": {"cell": {"a": 5.786, "b": 13.403, "c": 13.134}, "sites": [["Ba", "8f", 0, 0.0306, 0.3593], ["Ba", "8f", 0, 0.2346, 0.1049], ["Pt", "4a", 0, 0, 0], ["Ti", "8f", 0, 0.1368, 0.8444], ["O", "8e", 0.25, 0.3767, 0.25], ["O", "8f", 0, 0.0352, 0.151], ["O", "8f", 0, 0.2302, 0.351], ["O", "16g", 0.2251, 0.1095, 0.9615]], "relaxed_in": "r²SCAN", "starting_structure": "a calculated one from the Materials Project"}, "values": {"sites": {"Ba1": {"Vzz_1e21_V_per_m2": 6.27, "asymmetry": 0.67, "isotope": "137Ba", "quadrupole_coupling_size_MHz": 35.8, "highest_NQR_line_MHz": 19.2}, "Ba2": {"Vzz_1e21_V_per_m2": -8.51, "asymmetry": 0.95, "isotope": "137Ba", "quadrupole_coupling_size_MHz": 48.5, "highest_NQR_line_MHz": 27.7}, "Pt": {"Vzz_1e21_V_per_m2": null}, "Ti": {"Vzz_1e21_V_per_m2": -0.64, "asymmetry": 0.69, "Vzz_axis": "along a", "isotope": "49Ti", "quadrupole_coupling_size_MHz": 3.83, "highest_NQR_line_MHz": 0.779}, "O1": {"Vzz_1e21_V_per_m2": -2.22, "asymmetry": 0.27, "isotope": "17O", "quadrupole_coupling_size_MHz": 1.37, "highest_NQR_line_MHz": 0.407}, "O2": {"Vzz_1e21_V_per_m2": 12.1, "asymmetry": 0.16, "isotope": "17O", "quadrupole_coupling_size_MHz": 7.5, "highest_NQR_line_MHz": 2.24}, "O3": {"Vzz_1e21_V_per_m2": -1.97, "asymmetry": 0.03, "isotope": "17O", "quadrupole_coupling_size_MHz": 1.22, "highest_NQR_line_MHz": 0.365}, "O4": {"Vzz_1e21_V_per_m2": 11.1, "asymmetry": 0.31, "isotope": "17O", "quadrupole_coupling_size_MHz": 6.9, "highest_NQR_line_MHz": 2.03}}}, "ground_state": {"method": "r²SCAN", "program": "dft", "energy_above_hull_meV_per_atom": 0, "magnetic_order": "none"}, "notes_on_the_results": {"notes": ["In 10²¹ V/m², Vzz comes out as −4.81 (asymmetry 0.36) at Pt. That isn't given as a value, since it's what is left of large parts that cancel, on which our codes have disagreed.", "Where the asymmetry is near 1, Vzz's sign and axis say little.", "The remaining notes are on the crystal's structure and ground state.", "The ground state's band edges weren't searched for again with spin–orbit coupling, so its gap with that may be too wide."]}, "run_times": {"this_property": ["r²SCAN single point with electric field gradients (34 atoms, 80 k-points): 15 s on 16 vCPUs (AMD EPYC)."]}}